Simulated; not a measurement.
{"formula": "SrMgPt2Al", "space_group": "I-4m2", "property": "relaxed structure and formation energy", "method": {"name": "r²SCAN", "program": "our DFT code", "known_error": "On alloys and other crystals with few anions or none in our tests, it missed measured formation enthalpies by 0.05 eV per atom and volumes by 1.5% on average. Its competing phases and elements may have used any of our builds. Put on one zero, their energies agreed within 0.13 meV per atom in nine of ten, but about one magnetic run in fifty ended in another state."}, "notes": ["A learned potential took the relaxation's first steps, and DFT finished it. No distortion of lower symmetry was looked for, except any that an order of spins or orbitals brings, so the crystal may be unstable against one.", "The values with spin–orbit coupling rest on a further run, with no atom moved. All the others leave it out. In our tests on six compounds, our DFT code and VASP differed by 0.01 eV per atom on average in the coupling's effect on the formation energy.", "The hull is built from a list of measured and predicted phases of these elements, in the same method. Most of those were relaxed by a learned potential and then loosely by DFT, which in a few left the potential's cell as it was.", "In our tests the cohesive energies of 22 transition metals missed by 0.4 eV per atom on average, and a compound carries its elements' errors in proportion.", "The states at the Fermi level are averaged over about 0.1 eV.", "The formation energy is relative to fcc Sr (ferromagnetic in r²SCAN, unlike the real metal; the moments lower that metal by about 8 meV per Sr atom), hcp Mg, fcc Pt and fcc Al.", "Our list of phases has no other structure of this formula, so none was compared."], "values": {"formation_energy_eV_per_atom": -0.956, "energy_above_hull_meV_per_atom": 5, "cohesive_energy_eV_per_atom": 4.65, "band_gap_eV": 0.0, "states_at_fermi_level_per_eV_per_atom": 0.39, "unenhanced_sommerfeld_coefficient_mJ_per_K2_per_mol_of_atoms": 0.92, "density_g_per_cm3": 8.56, "volume_Å3_per_atom": 20.54, "magnetic_order": "none", "formation_energy_with_spin_orbit_eV_per_atom": -0.926, "band_gap_with_spin_orbit_eV": 0.0, "states_at_fermi_level_with_spin_orbit_per_eV_per_atom": 0.4, "dimensions_of_bonding": 3, "is_polar": false, "nearest_neighbours_Å": {"Mg–Pt": 2.59, "Pt–Al": 2.59, "Sr–Pt": 3.29}, "neighbours": {"Sr": "8 Pt at 3.29 Å, 4 Mg at 3.57 Å and 4 Al at 3.57 Å", "Mg": "4 Pt at 2.59 Å, 4 Al at 2.99 Å and 4 Sr at 3.57 Å [distorted cuboctahedron]", "Pt": "2 Mg at 2.59 Å, 2 Al at 2.59 Å, 1 Pt at 2.74 Å and 4 Sr at 3.29 Å", "Al": "4 Pt at 2.59 Å, 4 Mg at 2.99 Å and 4 Sr at 3.57 Å [distorted cuboctahedron]"}, "lowest_mixture_of_other_formulas": [{"formula": "SrMg2Pt2", "space_group": "I4/mmm", "share_of_atoms": 0.5, "formation_energy_eV_per_atom": -0.853, "structure_is_from": "OQMD"}, {"formula": "SrPt2Al2", "space_group": "I4/mmm", "share_of_atoms": 0.5, "formation_energy_eV_per_atom": -1.071, "structure_is_from": "OQMD"}], "energy_above_that_mixture_meV_per_atom": 5}, "structure": {"cell": {"a": 4.225, "c": 11.505}, "sites": [["Sr", "2a", 0, 0, 0], ["Mg", "2c", 0, 0.5, 0.25], ["Pt", "4e", 0, 0, 0.3809], ["Al", "2d", 0, 0.5, 0.75]], "relaxed_in": "r²SCAN", "before_relaxation": {"source": "a calculated one from the Open Quantum Materials Database", "space_group": "I-4m2", "cell": {"a": 4.253, "c": 11.53}, "sites": [["Sr", "2a", 0, 0, 0], ["Mg", "2c", 0, 0.5, 0.25], ["Pt", "4e", 0, 0, 0.3805], ["Al", "2d", 0, 0.5, 0.75]]}}, "notes_on_the_results": {"notes": ["The relaxed crystal is itself among the listed phases, one from Alexandria.", "No lower state came from starting with parallel spins."]}, "run_times": {"relaxation_and_ground_state": ["The learned potential PET-MAD, first guess at the structure, which DFT may not use (5 atoms): 14 s on 4 vCPUs (AMD EPYC).", "Our DFT code, r²SCAN single point, 5 runs (5 atoms): from 7 s (288 k-points, light settings) to 12 s (864 k-points) on 4 vCPUs (AMD EPYC), summing to 47 s.", "Our DFT code, r²SCAN relaxation (5 atoms, 400 k-points, 5 steps): 15 s on 4 vCPUs (AMD EPYC).", "Our DFT code, r²SCAN single point with band energies (5 atoms, 512 k-points, bands at 187 k-points): 24 s on 4 vCPUs (AMD EPYC).", "Our DFT code, r²SCAN single point with density of states (5 atoms, 243 k-points, 1,944-point k-mesh for the density of states): 10 s on 4 vCPUs (AMD EPYC).", "Our DFT code, r²SCAN+SOC single point with density of states (5 atoms, 243 k-points, 1,944-point k-mesh for the density of states): 15 s on 16 vCPUs (AMD EPYC).", "Together these used 11 vCPU-minutes."]}}